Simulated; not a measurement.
{"formula": "NaCa2YBr8", "space_group": "P2/m", "property": "spin–orbit splittings at the band edges", "method": {"name": "r²SCAN with spin–orbit coupling", "program": "dft", "known_error": "In our tests on 11 semiconductors with no atom heavier than tellurium, r²SCAN's split-off energies were typically 5% under the measured ones (in Carrier and Wei, arXiv:cond-mat/0403409), while its gaps are usually too narrow, and its spin splittings have had only one test against measurement (Sakano et al., arXiv:1205.3005)."}, "notes": ["The bands, and so the gap, were made self-consistent with spin–orbit coupling, with no atom moved.", "The crystal has an inversion, which with time reversal keeps every level twofold, so no band's spins are split.", "The remaining notes are on the crystal's structure and ground state.", "The gap of a halide in r²SCAN+rVV10 is typically 25 to 35% too narrow, by our tests."], "values": {"r²SCAN_gap_without_the_coupling_eV": 4.44, "r²SCAN_gap_with_the_coupling_eV": 4.35, "valence_top_at": "Γ", "conduction_bottom_at": "Γ", "valence_spin_splitting_meV": 0, "valence_spin_splitting_coefficient_α_eV_Å": 0, "conduction_spin_splitting_meV": 0, "conduction_spin_splitting_coefficient_α_eV_Å": 0}, "structure": {"cell": {"a": 6.465, "b": 8.557, "c": 6.874, "beta": 90.21}, "sites": [["Na", "1a", 0, 0, 0], ["Ca", "2l", 0.5, 0.2421, 0.5], ["Y", "1b", 0, 0.5, 0], ["Br", "2m", 0.2566, 0, 0.3411], ["Br", "2n", 0.2509, 0.5, 0.3396], ["Br", "4o", 0.2427, 0.2637, 0.844]], "relaxed_in": "r²SCAN+rVV10", "starting_structure": "a calculated one from the Alexandria database"}, "ground_state": {"method": "r²SCAN+rVV10", "program": "dft", "energy_above_hull_meV_per_atom": 18, "magnetic_order": "none"}, "notes_on_the_results": {"notes": ["Without the coupling, neither edge is a threefold level that lies clear of the other bands, so no split-off energy is given."]}, "run_times": {"this_property": ["r²SCAN single point, 2 runs (12 atoms): 11 s (36 k-points) and 19 s (96 k-points) on 4 vCPUs (Intel Xeon).", "r²SCAN single point with band energies, 2 runs (12 atoms, 36 k-points): 5 s (bands at 45 k-points) and 10 s (bands at 74 k-points) on 16 vCPUs.", "r²SCAN+SOC single point with band energies (12 atoms, 36 k-points, with a search for the band edges over many further k-points): 18 s on 16 vCPUs (Intel Xeon).", "Together these used 11 vCPU-minutes."]}}